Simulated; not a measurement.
{"formula": "Nb2GaC", "space_group": "P6_3/mmc", "property": "barrier to an atom's migration", "of": {"atom": "Nb", "mechanism": "vacancy", "path": "the easiest"}, "method": {"name": "r²SCAN in a supercell, on paths from nudged elastic bands in the learned potential PET-MAD", "program": "The DFT code, with UPET 0.3.1 and ASE 3.30 for the paths"}, "notes": ["The barrier is the least energy, above the lowest form of one isolated vacancy, at which the hops that were found join into an endless path. The energy to make the vacancy, its binding to other defects, and zero-point motion are left out.", "The supercell has 72 atoms and repeats every 9.4 Å, with the crystal's lattice held. The vacancy is neutral, since the crystal is a metal.", "The potential's own values and the size corrections come from structures that the learned potential PET-MAD relaxed and DFT didn't. The potential was trained on r²SCAN.", "Only hops between Nb's own sites were tried, though in an alloy a path through another element's may be lower.", "Each energy has its own size correction, for the strain between the defect and its periodic copies, which the potential finds in a cell of 288 atoms.", "The search follows a limited number of forms and hops, and can miss a lower path.", "Fixed settings of the search for hops, unless a run says otherwise: BFGS relaxes the defect's forms to 0.015 eV/Å or for 150 steps, whichever comes first. A band starts with 5 to 9 images between its ends, and has springs of 1 eV/Å² and the improved tangent. FIRE moves it to 0.3 eV/Å or for 25 steps, and then, with its top image climbing and looser limits for the others, to 0.04 eV/Å or for 80 steps. A band that passes a resting place is split there. A top image that hasn't settled is then moved on its own, by BFGS. A hop is given up if its ends relax to other places, if over 0.12 eV/Å is left on its top image, or if an atom jumps over 2.2 Å between images. In a larger cell BFGS relaxes each form and saddle to 0.01 eV/Å or for 110 steps, with a saddle kept from moving along its band. Any band still running 120 minutes into the search is stopped, and so is any relaxation at 180 minutes.", "Fixed settings of DFT's correction of a hop: it takes up to 10 quasi-Newton steps, which start from the potential's force constants and move no atom over 0.2 Å. They end once the next is predicted to change the energy by under 0.02 eV, or 0.06 after the last that is allowed, and that change is added. A saddle whose first forces reach 0.15 eV/Å (rms) is also tested by a step off it, if any step is left."], "caution": "Some of these results are doubtful; see the notes after them.", "values": {"barrier_eV": 4.16, "path_crosses_the_crystal": "in the ab plane", "hops_calculated_in_DFT": [{"between": "two Nb sites", "length_Å": 3.14, "direction": "along a", "saddle_above_the_lowest_form_eV": 4.16}, {"between": "two Nb sites", "length_Å": 3.04, "direction": "along ⟨2 −2 1⟩", "saddle_above_the_lowest_form_eV": 4.83}], "neighbours_of_the_moving_atom": {"at_the_limiting_saddle": "1 C at 2.01 Å and 3 Ga at 2.50 to 2.80 Å", "nearest_other_atom_there": "Nb at 2.73 Å", "nearest_C_there_had_they_not_moved": "1.88 Å", "nearest_C_when_it_is_on_its_lattice_site": "3 at 2.18 Å"}, "size_correction_in_the_barrier_eV": -0.02, "by_the_learned_potential_alone": {"barrier_eV": 4.13, "energies_along_the_limiting_hop_without_size_correction_eV": [0.02, 0.64, 2.91, 4.15, 2.88, 0.64, 0.02], "limiting_hop_bows_by_Å": 0.6}}, "structure": {"cell": {"a": 3.139, "c": 13.551}, "sites": [["Nb", "4f", "1/3", "2/3", 0.59], ["Ga", "2c", "1/3", "2/3", 0.25], ["C", "2a", 0, 0, 0]], "relaxed_in": "r²SCAN", "starting_structure": "a calculated one from the Materials Project"}, "ground_state": {"method": "r²SCAN", "program": "dft", "energy_above_hull_meV_per_atom": 0, "magnetic_order": "none"}, "notes_on_the_results": {"notes": ["On the potential's vacancy and saddle, r²SCAN found forces of 0.18 eV/Å (rms). Relaxing them in r²SCAN moved atoms by up to 0.08 Å. That took 1 step for the vacancy and 1 step for the saddle.", "No barrier is given for all three directions, since the lowest path that was found between Nb's own sites needs a hop of 4.34 Å, while Ga's lie 2.83 Å from them, so that a cycle of jumps through those, which isn't tried, may be lower.", "The potential's own barrier is rough, as any over 3 eV is, since a potential learns few cells that are so squeezed.", "In the supercell the potential has 4.15 eV for the saddle that limits its own easiest path, and on the same structures, with no atom moved, a second potential, PET-OMat, has 4.27 eV."]}, "run_times": {"this_property": ["The learned potential PET-MAD, relaxations and nudged elastic bands for a vacancy's hops (71 atoms, at least 5 paths, minima and saddles relaxed again with 287 atoms): 12 min on 16 vCPUs (AMD EPYC).", "The learned potential PET-MAD, finite-difference Hessian to precondition DFT's steps, 3 runs (71 atoms): 44 to 48 s each on 4 vCPUs (AMD EPYC), summing to 2.3 min.", "r²SCAN single point, 8 runs (71 atoms, 75 k-points): 61 s to 3.5 min each on 16 vCPUs (AMD EPYC), summing to 15 min.", "Together these used 7.3 vCPU-hours."]}}